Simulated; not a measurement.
{"formula": "BaVO3", "space_group": "Pm-3m", "property": "thermal expansion", "method": {"name": "harmonic phonons by finite displacements in r²SCAN+U", "program": "Our DFT code for the forces and phonopy 4.13 for the interpolation, with our own scripts for the force constants and sums", "known_error": "In our tests of r²SCAN, 11 of 136 crystals with a measured structure had an imaginary mode, and in 7 crystals whose lowest mode was at 20i to 73i cm⁻¹, VASP's lay within 9 cm⁻¹ of it."}, "notes": ["The electrons are smeared by 0.15 eV, which weakens any anomaly that comes from the Fermi surface.", "r²SCAN can invent an imaginary mode in a magnetic metal: in our test it gave a stable ferromagnet (hcp Co) a large one, in two programs.", "The k-points can move a metal's low modes far: in our tests a denser mesh raised one by half in one metal, and made a large imaginary one real in another.", "The spectrum is that of this magnetic state, and weak moments that the real metal lacks could hide an instability.", "The remaining notes are on the crystal's structure and ground state.", "A real form can lie above another if it is made at high pressure or temperature. DFT can also misrank two forms, as r²SCAN puts rutile above anatase, and hcp Co above bcc.", "r²SCAN+U can choose the wrong magnetic order, or give one to a crystal that really has none.", "A U can give moments to a compound with one d electron that really has none, as it does the metal SrVO₃, and VO₂, whose ions really pair."], "caution": "Some of these results are doubtful; see the notes after them.", "values": {"mean_linear_expansion_at_300_K_1e-6_per_K": null}, "structure": {"cell": {"a": 3.939}, "sites": [["Ba", "1a", 0, 0, 0], ["V", "1b", 0.5, 0.5, 0.5], ["O", "3c", 0, 0.5, 0.5]], "relaxed_in": "r²SCAN+U (U = 1 eV on V)", "starting_structure": "a calculated one from the Materials Project"}, "ground_state": {"method": "r²SCAN+U", "program": "our DFT code", "energy_above_hull_meV_per_atom": 95, "magnetic_order": "ferromagnetic"}, "notes_on_the_results": {"notes": ["No expansion was calculated, since the quasi-harmonic approximation needs every phonon to be real.", "The imaginary modes weren't calculated again with more k-points, although too few can make one where the bands are steep.", "There are imaginary modes at 2 of the 5 wavevectors that were calculated. The lowest calculated mode is 430i cm⁻¹ at X. It has 100% of its kinetic energy on O, and moves the atoms mostly along the wavevector. O moves furthest. So the crystal, as calculated, would distort at 0 K.", "The remaining notes are on the crystal's structure and ground state.", "Another structure of this formula, one from the Materials Project in space group C2, lies 29 meV per atom below the crystal.", "The lowest calculated mixture of competing phases rests on the fitted energy of V, with which that metal's compounds are usually off by 0.1 eV for each of its atoms, and seldom by over 0.3. Alloys and other metal-rich compounds of V are left out in r²SCAN+U, and one of them might lower the mixture.", "The V ions lie on a symmetry axis and, by a rough count from the net moment, may have their d level partly filled, and no run started from a Jahn–Teller distortion that alternates from ion to ion. So r²SCAN+U could have missed a gap that needs such a distortion, or an order of the orbitals or charges.", "The crystal comes out as a metal with its U, which suits insulators: a U favours moments, and an order of charges or orbitals that would open a gap can be missed."]}, "run_times": {"this_property": ["Our DFT code, r²SCAN+U single point (5 atoms, 2,000 k-points, spin-polarised): 14 s on 4 vCPUs (AMD EPYC).", "Our DFT code, r²SCAN+U single point, 11 runs (spin-polarised): from 23 s (5 atoms, 2,000 k-points) to 4.3 min (20 atoms, 500 k-points) on 16 vCPUs (AMD EPYC), summing to 19 min.", "phonopy, phonon spectrum and thermal properties from given force constants (5 atoms): 2 s on 4 vCPUs (AMD EPYC).", "phonopy, phonon density of states from given force constants (5 atoms): 2 s on 4 vCPUs (AMD EPYC).", "Together these used 5.2 vCPU-hours."]}}